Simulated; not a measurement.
{"formula": "ScPd5Cu2", "space_group": "Pbam", "property": "relaxed structure and formation energy", "method": {"name": "r²SCAN", "program": "dft", "known_error": "On alloys and other crystals with few anions or none in our tests, it missed measured formation enthalpies by 0.05 eV per atom and volumes by 1.5% on average. Its competing phases and elements may have used any of our builds. Put on one zero, their energies agreed within 0.13 meV per atom in nine of ten, but about one magnetic run in fifty ended in another state."}, "notes": ["A learned potential took the relaxation's first steps, and DFT finished it. No distortion of lower symmetry was looked for, except any that an order of spins or orbitals brings, so the crystal may be unstable against one.", "The hull is built from a list of measured and predicted phases of these elements, in the same method. Most of those were relaxed by a learned potential and then loosely by DFT, which in a few left the potential's cell as it was.", "In our tests the cohesive energies of 22 transition metals missed by 0.4 eV per atom on average, and a compound carries its elements' errors in proportion.", "The states at the Fermi level are averaged over about 0.1 eV.", "A label such as Pd1 counts that element's sites, in the structure's order.", "The formation energy is relative to hcp Sc (ferromagnetic in r²SCAN, unlike the real metal; the moments lower that metal by about 40 meV per Sc atom), fcc Pd (ferromagnetic in r²SCAN, unlike the real metal; the moments lower that metal by about 10 meV per Pd atom) and fcc Cu.", "Our list of phases has no other structure of this formula, so none was compared."], "values": {"formation_energy_eV_per_atom": -0.435, "energy_above_hull_meV_per_atom": 60, "cohesive_energy_eV_per_atom": 4.47, "band_gap_eV": 0.0, "states_at_fermi_level_per_eV_per_atom": 0.25, "unenhanced_sommerfeld_coefficient_mJ_per_K2_per_mol_of_atoms": 0.6, "density_g_per_cm3": 10.03, "volume_Å3_per_atom": 14.58, "magnetic_order": "none", "dimensions_of_bonding": 3, "is_polar": false, "nearest_neighbours_Å": {"Sc–Pd": 2.65, "Pd–Cu": 2.66}, "neighbours": {"Sc": "8 Pd (2 at 2.65, 4 at 2.67 and 2 at 2.71 Å) and 4 Cu at 2.90 Å [cuboctahedron]", "Pd1": "2 Sc at 2.71 Å, 4 Cu at 2.72 Å and 6 Pd (2 at 2.76 and 4 at 2.80 Å) [cuboctahedron]", "Pd2": "1 Sc at 2.65 Å, 4 Cu (2 at 2.69 and 2 at 2.76 Å) and 7 Pd at 2.71 to 2.80 Å [cuboctahedron]", "Pd3": "4 Cu at 2.66 to 2.77 Å, 2 Sc at 2.67 Å and 6 Pd (2 at 2.79 and 4 at 2.80 Å) [cuboctahedron]", "Cu": "10 Pd at 2.66 to 2.77 Å and 2 Sc at 2.90 Å [cuboctahedron]"}, "shortest_distances_of_other_pairs_Å": {"Cu–Cu": 3.69, "Sc–Sc": 3.99}, "lowest_mixture_of_other_formulas": [{"formula": "PdCu", "space_group": "Pm-3m", "share_of_atoms": 0.5, "formation_energy_eV_per_atom": -0.124, "structure_is_from": "the Materials Project"}, {"formula": "ScPd3", "space_group": "Pm-3m", "share_of_atoms": 0.5, "formation_energy_eV_per_atom": -0.867, "structure_is_from": "the Materials Project"}], "energy_above_that_mixture_meV_per_atom": 60}, "structure": {"cell": {"a": 5.418, "b": 10.791, "c": 3.989}, "sites": [["Sc", "2a", 0, 0, 0], ["Pd", "2c", 0, 0.5, 0], ["Pd", "4g", 0.0387, 0.2446, 0], ["Pd", "4h", 0.2251, 0.881, 0.5], ["Cu", "4h", 0.2154, 0.6322, 0.5]], "relaxed_in": "r²SCAN", "before_relaxation": {"source": "a calculated one from the Alexandria database", "space_group": "Pbam", "cell": {"a": 5.498, "b": 10.908, "c": 4.026}, "sites": [["Sc", "2a", 0, 0, 0], ["Pd", "2c", 0, 0.5, 0], ["Pd", "4g", 0.0389, 0.2451, 0], ["Pd", "4h", 0.2242, 0.8811, 0.5], ["Cu", "4h", 0.2154, 0.632, 0.5]]}}, "notes_on_the_results": {"notes": ["No lower state came from starting with parallel spins.", "Its electrons could fill whole bands, but these overlap the next by at least 1.57 eV."]}, "run_times": {"relaxation_and_ground_state": ["The learned potential PET-MAD, first guess at the structure, which DFT may not use (16 atoms): 16 s on 4 vCPUs (AMD EPYC).", "r²SCAN single point, 2 runs (16 atoms): 30 s (140 k-points, light settings) and 35 s (48 k-points, spin-polarised) on 4 vCPUs (Intel Xeon).", "r²SCAN single point, 3 runs (16 atoms): from 7 s to 16 s (both of those: 140 k-points, spin-polarised, light settings) on 16 vCPUs, summing to 35 s.", "r²SCAN relaxation (16 atoms, 180 k-points, 5 steps): 12 s on 16 vCPUs (AMD EPYC).", "r²SCAN single point with band energies (16 atoms, 180 k-points, bands at 183 k-points): 32 s on 16 vCPUs (Intel Xeon).", "Together these used 26 vCPU-minutes."]}}